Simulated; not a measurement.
{"reaction": "InMe2(acac) → InMe2 + acac", "what": "Loss of acac from (acetylacetonato)dimethylindium as a radical, in the gas", "ligands": {"Me": "methyl", "acac": "acetylacetonato"}, "about": "Each species is calculated as one uncharged molecule in vacuum, in its lowest form found, whatever its form in a real solid, liquid or vapour. Molecules are chosen to fill series, and some have never been made.", "series": ["Loss of acac from MMe2(acac) as a radical, in the gas", "Loss of X from InMe2X as a radical, in the gas", "Loss of acac from In(acac)Z2 as a radical, in the gas"], "method": {"program": "The DFT code, in Gaussian basis sets, with all electrons and scalar relativity (X2C).", "structures": "Shapes, conformers and spins were searched with the learned potential OrbMol-v2. The lowest few of each spin were then relaxed in PBE0-D3(BJ), which also gave the harmonic vibrations. That used x2c-TZVPPall on C and H, and the energies' basis on other atoms.", "energies": "Single points on those structures, each with a search for lower electronic states, in x2c-TZVPPall (quadruple zeta from K on) with added diffuse functions, and with no counterpoise correction. Open shells are unrestricted, and so is a singlet where that lowers it. Each species has the spin that is lowest in ωB97M-V, which is the main method. ωB97M(2) is a double hybrid.", "CCSD(T)": "On restricted Hartree–Fock orbitals, in x2c-TZVPPall, plus MP2's change on going to x2c-QZVPPall with added diffuse functions. Hf to Hg instead have cc-pwCVTZ-PP and cc-pwCVQZ-PP, with core potentials. The valence is correlated, with any shells just under it, and the rest is frozen. It isn't extrapolated to a complete basis.", "thermal_terms": "An ideal gas at 1 bar, of rigid rotors with PBE0-D3(BJ)'s unscaled harmonic vibrations. The entropy of modes under about 100 cm⁻¹ is damped by Grimme's formula. Only one conformer counts, so entropies and free energies of floppy molecules are rough. All the methods share these terms, and the spin–orbit shift.", "charges_and_bond_orders": "Intrinsic charges and spin populations come from the DFT code's own form of intrinsic atomic orbitals, and bond orders are Wiberg–Mayer indices in similar orbitals.", "spin_orbit_coupling": "Its shift is that of self-consistent two-component PBE0, in a triple-zeta basis with spin–orbit core potentials on heavy atoms. A light degenerate radical has its first-order lowering instead, and a free F, Cl or Br atom has its hydride's shift plus that lowering (an atom's from the DFT code's built-in PBE atom)."}, "check_against_measurements": "This reaction counts as unchecked, as the check had too few cases like it. On 36 measured main-group bond enthalpies (nearly all to H, halogens or alkyls, and none of them to Ga or In), ωB97M-V is off by a mean of 10 kJ/mol (3.1%), and passes the marks that were set beforehand.", "check_of_the_search": "Of 139 random reactions that were searched again, with 2.5 times the effort and other random starts, 0 of 263 species and 2 of 32 saddles came out over 4 kJ/mol lower. The largest fall in a barrier was 41 kJ/mol (13%). The reaction enthalpies moved by a mean of 0.1 kJ/mol (0.04%). That leaves out 1 whose repeat hadn't ended.", "products_less_reactants": {"enthalpy_at_298_K_kJ_per_mol": {"ωB97M-V": 399.9, "PBE0-D3(BJ)": 386.6, "r²SCAN-D4": 388.8, "ωB97M(2)": 405.8, "CCSD(T)": 400.0}, "agreement": "The 5 values agree on its sign. They span 19 kJ/mol, or 5% of ωB97M-V's.", "its_parts_kJ_per_mol": {"ωB97M-V electronic energy": 413.6, "spin–orbit shift": -0.5, "PBE0-D3(BJ) zero-point energy": -14.5, "heating to 298 K": 1.3}, "PBE0-D3(BJ)_entropy_at_298_K_J_per_mol_K": 203, "ωB97M-V_Gibbs_energy_at_1_bar_kJ_per_mol": {"298 K": 339, "500 K": 296, "700 K": 254}, "D3(BJ)_dispersion's_part_of_PBE0's_value_kJ_per_mol": 11.6}, "the_broken_bond_in_PBE0-D3(BJ)": {"ligand": "acac", "binds": "by 2 of its 2 possible donor atoms", "distances_Å": {"In–O": [2.169, 2.17]}, "sum_of_those_bonds'_orders": 0.82, "ligand's_intrinsic_charge_e": -0.48, "ligand's_Bader_charge_e": -0.73, "electronic_energy_to_part_the_unrelaxed_fragments_kJ_per_mol": 471, "their_relaxation_afterwards_kJ_per_mol": {"the rest": -15, "the ligand": -57}}, "ceilings_on_the_rate": {"method": "A rough ceiling, as no path was searched: the equilibrium constant, times the rate at which the two products would rejoin if every collision of hard spheres 5 Å across did so, and at most kT/h. A barrier to rejoining, a change of spin or the need to line up makes the real rate lower, perhaps by powers of ten. It's the forward rate alone, in the high-pressure limit, so a small molecule at a reactor's pressure can be far slower, and a surface far faster. The rates aren't checked against measurements, and an error of 10 kJ/mol changes one 8-fold at 300 °C. The methods share their entropies, whose error can be tenfold too, and isn't in the spread.", "200 °C": {"log10_of_the_rate_per_s": {"ωB97M-V": -23.6, "PBE0-D3(BJ)": -22.2, "r²SCAN-D4": -22.4, "ωB97M(2)": -24.3, "CCSD(T)": -23.7}, "spread_across_methods_in_powers_of_ten": 2.1, "in_ωB97M-V": {"set_by": "the products' parting", "ΔH_kJ_per_mol": 399, "log10_of_the_prefactor_of_exp(−ΔH/RT)_per_s": 20.4}}, "300 °C": {"log10_of_the_rate_per_s": {"ωB97M-V": -15.9, "PBE0-D3(BJ)": -14.7, "r²SCAN-D4": -14.9, "ωB97M(2)": -16.5, "CCSD(T)": -15.9}, "spread_across_methods_in_powers_of_ten": 1.7, "in_ωB97M-V": {"set_by": "the products' parting", "ΔH_kJ_per_mol": 398, "log10_of_the_prefactor_of_exp(−ΔH/RT)_per_s": 20.3}}, "400 °C": {"log10_of_the_rate_per_s": {"ωB97M-V": -10.5, "PBE0-D3(BJ)": -9.5, "r²SCAN-D4": -9.6, "ωB97M(2)": -11.0, "CCSD(T)": -10.5}, "spread_across_methods_in_powers_of_ten": 1.5, "in_ωB97M-V": {"set_by": "the products' parting", "ΔH_kJ_per_mol": 397, "log10_of_the_prefactor_of_exp(−ΔH/RT)_per_s": 20.3}}}, "species": [{"species": "InMe2(acac)", "name": "(acetylacetonato)dimethylindium", "formula": "C7H13InO2", "spin": "singlet", "starts_relaxed": {"by the learned potential": 24, "by DFT, until clearly higher": 1}, "in_PBE0-D3(BJ)": {"bonds_to_the_centre": [{"ligand": "Me", "count": 2, "distances_Å": {"In–C": 2.14}, "bond_order": 0.85, "relaxed_force_constant_N_per_m": 199, "ligand's_intrinsic_charge_e": -0.32}, {"ligand": "acac", "count": 1, "binds": "by 2 of its 2 possible donor atoms", "distances_Å": {"In–O": [2.169, 2.17]}, "sum_of_those_bonds'_orders": 0.82, "ligand's_intrinsic_charge_e": -0.48}], "angles_degrees": {"C–In–C": [140], "C–In–O": [104, 105], "O–In–O": [85]}, "centre's_charge_e": {"intrinsic": 1.12, "Bader": 1.48}, "dipole_moment_D": 1.62, "highest_filled_level_eV": -6.58, "orbital_gap_eV": 5.3, "zero_point_energy_kJ_per_mol": 481.4, "entropy_at_298_K_J_per_mol_K": 510, "strongest_harmonic_infrared_bands_[cm⁻¹,km/mol]": [[739, 77], [1449, 229], [1509, 197], [1573, 437], [1660, 650]], "atoms_Å": "In 0.000 0.000 0.000; C 0.135 1.397 -1.615; H 0.722 0.948 -2.416; H 0.624 2.318 -1.295; H -0.853 1.647 -2.001; C -0.845 -0.168 1.958; H -0.470 0.620 2.612; H -1.932 -0.095 1.916; H -0.572 -1.135 2.379; C 3.889 -2.175 0.085; C 2.437 -1.914 -0.189; O 2.010 -0.791 0.207; C 1.692 -2.904 -0.841; C 0.333 -2.852 -1.177; C -0.278 -4.033 -1.873; O -0.461 -1.893 -0.953; H 4.064 -2.110 1.161; H 4.219 -3.146 -0.278; H 4.486 -1.389 -0.383; H 2.221 -3.806 -1.110; H -1.101 -4.414 -1.265; H 0.437 -4.831 -2.056; H -0.708 -3.702 -2.820"}}, {"species": "InMe2", "name": "dimethylindium", "formula": "C2H6In", "spin": "doublet", "⟨S²⟩_in_ωB97M-V": 0.754, "starts_relaxed": {"by the learned potential": 16, "by DFT, until clearly higher": 1}, "in_PBE0-D3(BJ)": {"bonds_to_the_centre": [{"ligand": "Me", "count": 2, "distances_Å": {"In–C": 2.196}, "bond_order": 0.87, "relaxed_force_constant_N_per_m": 154, "ligand's_intrinsic_charge_e": -0.31}], "angles_degrees": {"C–In–C": [118]}, "centre's_charge_e": {"intrinsic": 0.63, "Bader": 0.77}, "centre's_intrinsic_spin_population": 0.71, "dipole_moment_D": 0.25, "highest_filled_level_eV": -4.88, "orbital_gap_eV": 2.68, "zero_point_energy_kJ_per_mol": 181.3, "entropy_at_298_K_J_per_mol_K": 340, "strongest_harmonic_infrared_bands_[cm⁻¹,km/mol]": [[467, 48], [718, 47], [3043, 39], [3134, 24], [3164, 14]], "atoms_Å": "In 0.000 0.000 0.000; C 1.225 0.946 -1.559; H 1.843 1.720 -1.097; H 1.878 0.186 -1.992; H 0.613 1.384 -2.345; C 0.968 -0.555 1.892; H 0.259 -0.539 2.718; H 1.372 -1.564 1.794; H 1.788 0.138 2.093"}}, {"species": "acac", "name": "the neutral radical of the acetylacetonato ligand", "formula": "C5H7O2", "smiles": "CC(=O)C=C(C)[O]", "spin": "doublet", "⟨S²⟩_in_ωB97M-V": 0.77}], "run_times": ["search over shapes, conformers and spins, with the learned potential OrbMol-v2, 3 runs (9 to 23 atoms): 23 to 178 s each on 4 vCPUs (AMD EPYC).", "PBE0-D3(BJ) relaxations and vibrations, in the DFT code (23 atoms): 402 s on 8 vCPUs (AMD EPYC).", "single points in four functionals, with PBE0's charges and bond orders, in the DFT code (23 atoms): 351 s on 8 vCPUs (Intel Xeon).", "PBE0-D3(BJ) relaxations and vibrations, in the DFT code, 2 runs (9 to 14 atoms): 62 to 76 s each on 4 vCPUs (AMD EPYC).", "single points in four functionals, with PBE0's charges and bond orders, in the DFT code, 2 runs (9 to 14 atoms): 60 to 70 s each on 4 vCPUs (AMD EPYC).", "PBE0 single points without and with spin–orbit coupling, in the DFT code (23 atoms): 26 s on 8 vCPUs (AMD EPYC).", "CCSD(T) in a triple-zeta basis, and MP2 in a quadruple-zeta one, in the DFT code (23 atoms): 28 s on one H200.", "PBE0 single points without and with spin–orbit coupling, in the DFT code, 2 runs (9 to 14 atoms): 22 to 97 s each on 4 vCPUs (AMD EPYC).", "CCSD(T) in a triple-zeta basis, and MP2 in a quadruple-zeta one, in the DFT code (9 atoms): 49 s on 8 vCPUs (AMD EPYC).", "CCSD(T) in a triple-zeta basis, and MP2 in a quadruple-zeta one, in the DFT code (14 atoms): 330 s on 16 vCPUs (AMD EPYC).", "PBE0-D3(BJ) single points of the two unrelaxed fragments, in the DFT code (14 atoms): 20 s on 8 vCPUs (Intel Xeon)."]}